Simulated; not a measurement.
{"formula": "Rb2NaInO3", "space_group": "Cmme", "property": "electric field gradients and quadrupole couplings", "method": {"name": "r²SCAN", "program": "dft", "known_error": "In our tests on 74 crystals, 83 quadrupole couplings of various elements lay typically 10% from the measured ones, and within 25% four times in five, though small ones can be far off."}, "notes": ["The gradients are for atoms at rest. Vzz is the tensor's principal value of largest size. A coupling is the size of eQVzz/h, for the isotope's tabulated quadrupole moment Q (Stone, IAEA, INDC(NDS)-0833, 2021). A site's number counts its element's sites in the structure's order.", "Spin–orbit coupling is left out, which can move the gradients at and beside In. In our tests it moved some heavy elements' by next to nothing, and Bi's in Bi₂Se₃ by over half.", "The remaining notes are on the crystal's structure and ground state.", "The gap of an oxide of Zn, Cd, In or tetravalent Sn in r²SCAN is often half the real one."], "structure": {"cell": {"a": 6.645, "b": 11.575, "c": 7.056}, "sites": [["Rb", "4a", 0.25, 0, 0], ["Rb", "4g", 0, 0.25, 0.3381], ["Na", "4b", 0.25, 0, 0.5], ["In", "4g", 0, 0.25, 0.8213], ["O", "4e", 0.25, 0.25, 0], ["O", "8m", 0, 0.098, 0.6756]], "relaxed_in": "r²SCAN", "starting_structure": "a calculated one, made by putting other elements into a structure from the Materials Project or the Crystallography Open Database and relaxing it with the learned potential PET-OMat"}, "values": {"sites": {"Rb1": {"Vzz_1e21_V_per_m2": 9.16, "asymmetry": 0.43, "isotope": "87Rb", "quadrupole_coupling_size_MHz": 29.6, "highest_NQR_line_MHz": 15.2}, "Rb2": {"Vzz_1e21_V_per_m2": -9.53, "asymmetry": 0.03, "isotope": "87Rb", "quadrupole_coupling_size_MHz": 30.8, "highest_NQR_line_MHz": 15.4}, "Na": {"Vzz_1e21_V_per_m2": -1.32, "asymmetry": 0.27, "isotope": "23Na", "quadrupole_coupling_size_MHz": 3.33, "highest_NQR_line_MHz": 1.69}, "In": {"Vzz_1e21_V_per_m2": -11.5, "asymmetry": 0.43, "Vzz_axis": "along b", "isotope": "115In", "quadrupole_coupling_size_MHz": 214, "highest_NQR_line_MHz": 35.1}, "O1": {"Vzz_1e21_V_per_m2": 9.93, "asymmetry": 0.1, "isotope": "17O", "quadrupole_coupling_size_MHz": 6.15, "highest_NQR_line_MHz": 1.84}, "O2": {"Vzz_1e21_V_per_m2": 7.17, "asymmetry": 0.17, "isotope": "17O", "quadrupole_coupling_size_MHz": 4.44, "highest_NQR_line_MHz": 1.32}}}, "ground_state": {"method": "r²SCAN", "program": "dft", "energy_above_hull_meV_per_atom": 26, "magnetic_order": "none"}, "notes_on_the_results": {"notes": ["By Löwdin's projections, In's p orbital along the axis of Vzz holds 0.47 electrons, and the two across it 0.47 each on average. These counts move charge from anions to cations, so they compare only between sites with like neighbours, and to about 0.03 electron. In our tests an imbalance of under 0.2 electron followed the gradient poorly."]}, "run_times": {"this_property": ["r²SCAN single point with electric field gradients (14 atoms, 144 k-points): 21 s on 4 vCPUs (Intel Xeon).", "r²SCAN single point (14 atoms, 144 k-points): 37 s on 4 vCPUs (Intel Xeon).", "Together these used 3.9 vCPU-minutes."]}}